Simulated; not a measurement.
{"material": "amorphous Si₅₄Ge₂₇Al₁₉ oxide", "nominal_atomic_percent": {"Al": 6.54, "Ge": 9.29, "O": 65.58, "Si": 18.59}, "how_its_cells_were_made": "The learned potential PET-MAD-S 1.6 cooled 6 melts of about 98 atoms (starting temperature 3700 to 4400 K) at 81 to 97 K/ps, with its pressure corrected to DFT's, to 45% of their starting temperature, and then to 300 K in a few ps. VASP, in r²SCAN+rVV10 without spin, then relaxed each glass's atoms and volume at 0 K. Springs kept the hot anions from pairing. So fast a quench leaves more disorder than a real glass has, and the composition may really crystallise or unmix.", "cell": "Number 6 of 6. One cell's values scatter about the glass's.", "atoms_in_the_cell": {"Al": 6, "Ge": 10, "O": 65, "Si": 18}, "structure": {"method": "A learned potential's quench, last relaxed in r²SCAN+rVV10 by our DFT code.", "cubic_cell_side_angstrom": 11.167, "positions_angstrom": {"Al": [[2.49, 0.16, 4.65], [10.74, 7.8, 0.92], [8.29, 7.28, 5.95], [7.02, 3.68, 10.22], [8.63, 1.2, 8.74], [4.39, 10.44, 10.0]], "Ge": [[2.52, 7.03, 7.12], [7.9, 1.4, 5.5], [7.13, 0.42, 10.88], [10.88, 8.74, 6.88], [1.64, 10.13, 0.41], [4.21, 1.56, 2.34], [9.12, 9.18, 9.62], [9.32, 10.62, 1.4], [1.0, 3.41, 9.67], [7.49, 6.32, 8.79]], "O": [[8.46, 6.66, 4.36], [1.15, 0.2, 1.62], [4.66, 8.77, 1.91], [6.62, 4.78, 3.23], [5.72, 6.49, 1.43], [6.6, 3.84, 8.51], [10.33, 9.47, 8.42], [8.02, 1.36, 7.2], [3.26, 6.43, 5.63], [7.41, 8.8, 6.09], [7.73, 1.98, 10.15], [3.08, 6.79, 2.06], [3.93, 7.29, 10.86], [5.01, 1.86, 7.62], [10.64, 10.02, 5.65], [3.77, 7.55, 8.2], [0.64, 10.71, 10.25], [9.85, 10.41, 3.03], [3.2, 0.65, 6.08], [7.6, 10.96, 1.27], [8.13, 7.82, 9.49], [2.48, 4.06, 10.33], [7.16, 2.87, 4.97], [8.26, 6.05, 1.76], [5.38, 9.05, 9.63], [3.61, 11.04, 8.58], [9.92, 0.8, 0.5], [8.17, 10.74, 9.59], [3.94, 4.25, 7.92], [2.89, 4.7, 3.56], [6.75, 4.13, 0.68], [5.49, 0.48, 10.65], [10.39, 6.63, 10.87], [2.44, 3.9, 5.85], [5.87, 6.38, 9.41], [0.82, 2.14, 10.83], [7.63, 6.15, 7.13], [1.08, 8.6, 0.9], [7.13, 11.17, 4.84], [10.16, 4.9, 3.2], [5.44, 10.55, 6.72], [10.05, 4.13, 0.69], [4.96, 0.04, 2.55], [5.23, 2.63, 3.16], [3.86, 4.51, 1.18], [10.82, 4.46, 9.44], [3.28, 10.26, 0.14], [3.53, 2.02, 0.81], [4.93, 3.18, 10.1], [8.35, 5.08, 9.92], [2.67, 1.53, 3.34], [1.19, 4.91, 1.62], [0.72, 0.52, 4.15], [9.59, 9.19, 0.28], [4.95, 4.36, 5.17], [1.53, 2.95, 8.08], [9.94, 7.4, 6.55], [0.25, 2.63, 2.51], [1.44, 8.4, 6.9], [1.72, 5.61, 7.77], [10.27, 7.44, 2.52], [5.48, 9.28, 4.35], [3.01, 9.96, 3.77], [10.29, 1.36, 9.07], [9.52, 1.21, 4.82]], "Si": [[10.35, 11.05, 4.47], [2.39, 4.15, 7.43], [9.26, 6.3, 3.04], [5.11, 3.26, 8.4], [4.29, 0.41, 7.25], [6.0, 3.64, 4.16], [9.91, 5.15, 10.59], [6.81, 5.34, 1.73], [6.38, 9.9, 5.56], [2.71, 5.24, 2.08], [10.98, 4.15, 2.04], [4.37, 7.35, 1.24], [4.5, 9.76, 3.16], [3.43, 4.9, 5.05], [11.01, 0.92, 10.43], [1.14, 1.33, 2.71], [4.76, 7.59, 9.49], [3.7, 3.43, 11.16]]}}, "density": {"method": "The volume that VASP's r²SCAN+rVV10 gave after the learned potential's quench.", "known_error": "It was 4% from the measured density (root mean square) in 45 oxide glasses and dense films.", "g_per_cm3": 2.9}, "thermal_conductivity": {"method": "Calculated by the harmonic theory of Allen and Feldman, in r²SCAN+rVV10 without spin, by our plane-wave PAW DFT code. That relaxed the cell's atoms again at its volume, to 0.003 eV/Å, and found its force constants by perturbation theory, at 500 eV and Γ. They were interpolated to 4×4×4 wavevectors, with the long-ranged forces of the Born charges. A mode's diffusivity sums its couplings to the others by the heat flux, and we gave that sum's delta function a Gaussian's standard deviation of 1.4 meV, which is four spacings of the lower half of the modes. The modes have Bose–Einstein statistics, and the structure is frozen at every temperature. Anharmonicity, the long free paths of sound waves, any electrons' heat and a film's interfaces are left out.", "known_error": "It usually reads low, and it failed its check on films. For about 55 bulk oxide glasses at room temperature, it gave a median 0.8 of the measured value, and 0.65 to 1.1 for eight in ten. About a quarter of those were measured as diffusivities, which we multiplied by our own heat capacities. For 19 oxide and nitride films the median was 0.8 too, but that range was 0.5 to 1.6, and it predicted the changes between one laboratory's films no better than assuming none. In–Zn and In–Ga–Zn oxides read 0.45 to 0.75, and no oxide of Hf or Zr could be checked. Other temperatures are nearly unchecked, and the cold values can be much lower still, as Si₃N₄'s was at 100 K.", "at_300_k_w_per_m_k": 0.837, "along_x_y_and_z_at_300_k_w_per_m_k": [0.818, 0.791, 0.902], "by_temperature_w_per_m_k": {"100 K": 0.458, "150 K": 0.614, "200 K": 0.715, "250 K": 0.785, "300 K": 0.837, "400 K": 0.908, "500 K": 0.952, "600 K": 0.982}}, "dielectric_response": {"method": "Perturbation theory in r²SCAN+rVV10 by our DFT code, on a shifted 2×2×2 mesh, with the ions' part from the harmonic modes at Γ. One soft mode can dominate that part in a cell.", "known_error": "These weren't themselves checked against measurements. In 356 oxide cells both constants were a median 2% above those of a method in VASP, whose static constant erred by about 25% against measured oxides. That one was 1.6 to 1.8 times too high for five of nine films with much La or Zr, and only 0.4 to 0.6 of the four highest measured constants, those of Nb₂O₅, SrTa₂O₆, LaLuO₃ and a bismuth borate.", "electronic_dielectric_constant": 2.44, "static_dielectric_constant": 5.43, "mean_born_charges_e": {"Al": 2.72, "Ge": 3.28, "O": -1.66, "Si": 3.27}}, "run_times": ["r²SCAN+rVV10 relaxation, perturbation theory with a field and Allen–Feldman sums in our DFT code (99 atoms): 485 s on 16 vCPUs (AMD EPYC)."]}